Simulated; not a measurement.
{"formula": "Rb8Rh3O8", "space_group": "C2/m", "property": "magnetic ground state among collinear orders", "method": {"name": "r²SCAN+rVV10", "program": "dft", "known_error": "On oxides and halides that come out as metals without a U in our tests, it told rightly whether a magnet has a net moment or is an antiferromagnet in 25 of 44, and gave moments to 32 of 38 that have no magnetic order. Its competing phases and elements may have used any of our builds. Put on one zero, their energies agreed within 0.13 meV per atom in nine of ten, but about one magnetic run in fifty ended in another state."}, "notes": ["The moments are spins alone, and a site's is that within a sphere whose radius is about 0.4 of its atom's shortest bond. That holds only a third to three quarters of a 4d or 5d ion's spin.", "A label such as Rh1 counts that element's sites, in the structure's order.", "Without a U, r²SCAN+rVV10 can turn an insulating oxide or halide with moments into a metal.", "r²SCAN+rVV10 can give a metal moments that are too large, or that the real one lacks, and can choose the wrong order."], "caution": "Some of these results are doubtful; see the notes after them.", "values": {"magnetic_order": "ferromagnetic", "kind_of_order_is_decided_in_this_method": false, "net_moment_μB_per_formula_unit": 2.25, "magnetisation_T": 0.06, "site_moments_μB": {"Rh1": 0.84, "Rh2": 0.13, "O1": 0.24, "O2": 0.07, "O3": 0.05}, "spin_polarisation_at_fermi_level_percent": -28, "list_of_orders": [{"order": "parallel spins", "energy_meV_per_magnetic_atom": 0}, {"order": "spins opposed in none of the Rh1–Rh1 pairs at 5.69 Å, all at 8.00 Å and all at 10.38 Å", "energy_meV_per_magnetic_atom": 2.2}, {"order": "spins opposed in none of the Rh1–Rh1 pairs at 5.69 Å, all at 8.00 Å and none at 10.38 Å", "energy_meV_per_magnetic_atom": 2.3}, {"order": "spins opposed in none of the Rh1–Rh1 pairs at 5.69 Å, none at 8.00 Å and all at 10.38 Å", "energy_meV_per_magnetic_atom": 4.2}, {"order": "spins opposed in all of the Rh1–Rh1 pairs at 5.69 Å, none at 8.00 Å and half at 10.38 Å", "energy_meV_per_magnetic_atom": 17.6}]}, "structure": {"cell": {"a": 19.974, "b": 5.693, "c": 8.001, "beta": 106}, "sites": [["Rb", "4i", 0.1028, 0, 0.4659], ["Rb", "4i", 0.1647, 0, 0.9534], ["Rb", "4i", 0.3046, 0, 0.7213], ["Rb", "4i", 0.4794, 0, 0.2503], ["Rh", "2a", 0, 0, 0], ["Rh", "4i", 0.3114, 0, 0.2987], ["O", "4i", 0.0222, 0, 0.7912], ["O", "4i", 0.2259, 0, 0.3345], ["O", "4i", 0.3236, 0, 0.0828], ["O", "4i", 0.3898, 0, 0.4833]], "relaxed_in": "r²SCAN+rVV10", "starting_structure": "a calculated one from the Alexandria database"}, "ground_state": {"method": "r²SCAN+rVV10", "program": "dft", "energy_above_hull_meV_per_atom": 59}, "notes_on_the_results": {"notes": ["By their coarse meshes of k-points, the list's energies can be several meV off.", "The polarisation is averaged over about 0.1 eV, and is negative since it favours the minority spin.", "The magnetic order is undecided, since the lowest states are too close to rank with confidence. One of them has opposed spins and no net moment, and the values are for another.", "This is the lowest state found from eight collinear starts. The list's distances and energies, per magnetic atom, are from rougher runs with fewer k-points, on the structure relaxed from parallel spins. With the full k-points, and relaxed only where that promised a gain, the best other state lies 2.0 meV per magnetic atom higher. The list leaves out further states, from +15.1 up. The atoms that count as magnetic here are 1/3 of the Rh.", "It isn't a half-metal: the majority spin has a gap of 1.11 eV, but the Fermi level lies 0.06 eV below it.", "The ground state leaves out spin–orbit coupling, which is strong on Rh, and can change or remove the moments, and with them the order and any gap."]}}